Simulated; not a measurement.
{"material": "amorphous Zr₀.₉Mg₀.₁O₁.₉ on GaN", "family": "amorphous insulators on GaN and silicon carbide", "design": {"channel": "GaN", "host": "Zr", "guest": "Mg", "share": 0.1, "nitrogen": 0}, "what": "one periodic stack of amorphous Zr₀.₉Mg₀.₁O₁.₉ and GaN(0001), with two interfaces", "formula": "Ga120Mg4Zr33H18N120O79", "method": "Quenched from the melt with the learned potential PET-MAD, and partly relaxed in r²SCAN with the channel's inner planes held. The barriers use this stack's line-up, HSE06 edges for the channel, and dielectric-dependent PBE0 edges for the vibrating glass. The channel is two mirrored halves, whose backs are capped with hydrogen and face each other across a gap.", "check_against_measurements": {"summary": "Barriers for holes were compared with 18 photoemission values from three groups, mostly of simple oxides on GaN. A change of insulator within one group's values was 0.63 eV off, against 1.03 eV for predicting no change, but among the metal oxides alone it was hardly better than predicting no change. Barriers for electrons failed the same check (1.6 eV off, no better than no change), and oxynitrides, the interface's own dipole and the other properties are unchecked.", "properties": {"barrier for holes": {"bar": "missed, with an error in a change of 0.63 eV, where 0.5 was allowed and predicting no change gives 1.03", "least_change_taken_as_resolved": "0.65 eV"}}, "failed": {"barrier for electrons": "an error in a change of 1.63 eV, against a bar of 0.50 and 1.60 for predicting no change"}}, "known_limit": "Against 12 measured cases on GaN and SiC, ten of this method's conduction edges were within about 0.8 eV, as often high as low. MgO's was about 3 eV too low, and that of an oxide of Al and Ti 1.5 eV too high. So a change in the barrier for electrons between insulators was no better than predicting none.", "caveats": ["By our own rule, a cell is partly crystallised if its cations' strongest Bragg peak is over half a perfect crystal's. Glassy ones have 0.15 to 0.4 of it, and some lie between.", "The hybrid's gaps of these glasses can miss those of real films by about 2 eV either way. Silica's is 9.9 eV against a measured 8.9 (Afanas'ev and Stesmans, 2000), and MgO's barriers on GaN are 2.3 eV for holes and 0.1 for electrons, against a measured 1.2 and 2.8 (Supardan and colleagues, 2019)."], "against_photoemission": "This very pair wasn't compared. In the check's ZrO₂ on GaN, the insulator's conduction edge over the channel's valence edge is 0.32 eV below one group's measured value, and the barrier for holes is 0.75 eV above one group's measured value. This design may miss by another amount.", "quench_ps": 13.8, "partly_crystallised": false, "strongest_bragg_peak_of_the_cations": 0.293, "barriers_ev": {"electrons": 1.25, "holes": 1.117}, "r2scan_gap_at_one_k_point_ev": 2.103, "largest_force_left_ev_angstrom": 0.098, "structure_from_learned_potential": {"lattice_angstrom": [[9.567, 5.524, 0.0], [-9.567, 5.524, 0.0], [0.0, 0.0, 44.533]], "sites_fractional": [["Ga", 0.0036, 0.5044, 0.6307], ["Ga", 0.1695, 0.8382, 0.6298], ["Ga", 0.0043, 0.0033, 0.6317], ["Ga", 0.173, 0.3393, 0.6315], ["Ga", 0.3387, 0.6708, 0.6304], ["Ga", 0.3341, 0.1695, 0.6296], ["Ga", 0.5043, 0.5036, 0.63], ["Ga", 0.6696, 0.8385, 0.6299], ["Ga", 0.5045, 0.0051, 0.6263], ["Ga", 0.668, 0.3348, 0.6292], ["Ga", 0.8381, 0.6703, 0.629], ["Ga", 0.8395, 0.1709, 0.6301], ["N", 0.1711, 0.67, 0.6162], ["N", 0.3351, 0.0042, 0.6149], ["N", 0.1686, 0.1708, 0.6164], ["N", 0.3377, 0.5039, 0.6158], ["N", 0.5031, 0.8362, 0.6148], ["N", 0.5007, 0.3352, 0.6154], ["N", 0.6704, 0.6716, 0.616], ["N", 0.838, 0.0032, 0.6159], ["N", 0.6742, 0.1721, 0.615], ["N", 0.8361, 0.5008, 0.6154], ["N", 0.0026, 0.8383, 0.6154], ["N", 0.0063, 0.3392, 0.6163], ["Ga", 0.1673, 0.6669, 0.5722], ["Ga", 0.3327, 0.0004, 0.5713], ["Ga", 0.1664, 0.1672, 0.5723], ["Ga", 0.3336, 0.5002, 0.5721], ["Ga", 0.5003, 0.8328, 0.5713], ["Ga", 0.4998, 0.3335, 0.5717], ["Ga", 0.667, 0.6674, 0.5719], ["Ga", 0.8343, 0.0004, 0.5721], ["Ga", 0.6686, 0.168, 0.5713], ["Ga", 0.834, 0.4999, 0.5717], ["Ga", 0.0003, 0.8345, 0.5718], ["Ga", 0.0012, 0.3344, 0.5723], ["N", 0.0, 0.5, 0.5573], ["N", 0.1667, 0.8333, 0.5573], ["N", 0.0, 0.0, 0.5573], ["N", 0.1667, 0.3333, 0.5573], ["N", 0.3333, 0.6667, 0.5573], ["N", 0.3333, 0.1667, 0.5573], ["N", 0.5, 0.5, 0.5573], ["N", 0.6667, 0.8333, 0.5573], ["N", 0.5, 0.0, 0.5573], ["N", 0.6667, 0.3333, 0.5573], ["N", 0.8333, 0.6667, 0.5573], ["N", 0.8333, 0.1667, 0.5573], ["Ga", 0.0, 0.5, 0.5134], ["Ga", 0.1667, 0.8333, 0.5134], ["Ga", 0.0, 0.0, 0.5134], ["Ga", 0.1667, 0.3333, 0.5134], ["Ga", 0.3333, 0.6667, 0.5134], ["Ga", 0.3333, 0.1667, 0.5134], ["Ga", 0.5, 0.5, 0.5134], ["Ga", 0.6667, 0.8333, 0.5134], ["Ga", 0.5, 0.0, 0.5134], ["Ga", 0.6667, 0.3333, 0.5134], ["Ga", 0.8333, 0.6667, 0.5134], ["Ga", 0.8333, 0.1667, 0.5134], ["N", 0.1667, 0.6667, 0.499], ["N", 0.3333, 1.0, 0.499], ["N", 0.1667, 0.1667, 0.499], ["N", 0.3333, 0.5, 0.499], ["N", 0.5, 0.8333, 0.499], ["N", 0.5, 0.3333, 0.499], ["N", 0.6667, 0.6667, 0.499], ["N", 0.8333, 1.0, 0.499], ["N", 0.6667, 0.1667, 0.499], ["N", 0.8333, 0.5, 0.499], ["N", 0.0, 0.8333, 0.499], ["N", 1.0, 0.3333, 0.499], ["Ga", 0.1667, 0.6667, 0.4551], ["Ga", 0.3333, 1.0, 0.4551], ["Ga", 0.1667, 0.1667, 0.4551], ["Ga", 0.3333, 0.5, 0.4551], ["Ga", 0.5, 0.8333, 0.4551], ["Ga", 0.5, 0.3333, 0.4551], ["Ga", 0.6667, 0.6667, 0.4551], ["Ga", 0.8333, 1.0, 0.4551], ["Ga", 0.6667, 0.1667, 0.4551], ["Ga", 0.8333, 0.5, 0.4551], ["Ga", 0.0, 0.8333, 0.4551], ["Ga", 1.0, 0.3333, 0.4551], ["N", 0.0, 0.5, 0.4407], ["N", 0.1667, 0.8333, 0.4407], ["N", 0.0, 0.0, 0.4407], ["N", 0.1667, 0.3333, 0.4407], ["N", 0.3333, 0.6667, 0.4407], ["N", 0.3333, 0.1667, 0.4407], ["N", 0.5, 0.5, 0.4407], ["N", 0.6667, 0.8333, 0.4407], ["N", 0.5, 0.0, 0.4407], ["N", 0.6667, 0.3333, 0.4407], ["N", 0.8333, 0.6667, 0.4407], ["N", 0.8333, 0.1667, 0.4407], ["Ga", 0.0, 0.5, 0.3968], ["Ga", 0.1667, 0.8333, 0.3968], ["Ga", 0.0, 0.0, 0.3968], ["Ga", 0.1667, 0.3333, 0.3968], ["Ga", 0.3333, 0.6667, 0.3968], ["Ga", 0.3333, 0.1667, 0.3968], ["Ga", 0.5, 0.5, 0.3968], ["Ga", 0.6667, 0.8333, 0.3968], ["Ga", 0.5, 0.0, 0.3968], ["Ga", 0.6667, 0.3333, 0.3968], ["Ga", 0.8333, 0.6667, 0.3968], ["Ga", 0.8333, 0.1667, 0.3968], ["N", 0.1667, 0.6667, 0.3824], ["N", 0.3333, 1.0, 0.3824], ["N", 0.1667, 0.1667, 0.3824], ["N", 0.3333, 0.5, 0.3824], ["N", 0.5, 0.8333, 0.3824], ["N", 0.5, 0.3333, 0.3824], ["N", 0.6667, 0.6667, 0.3824], ["N", 0.8333, 1.0, 0.3824], ["N", 0.6667, 0.1667, 0.3824], ["N", 0.8333, 0.5, 0.3824], ["N", 0.0, 0.8333, 0.3824], ["N", 1.0, 0.3333, 0.3824], ["H", 0.3333, 1.0, 0.3595], ["H", 0.1667, 0.1667, 0.3595], ["H", 0.3333, 0.5, 0.3595], ["H", 0.5, 0.8333, 0.3595], ["H", 0.6667, 0.6667, 0.3595], ["H", 0.6667, 0.1667, 0.3595], ["H", 0.8333, 0.5, 0.3595], ["H", 0.0, 0.8333, 0.3595], ["H", 1.0, 0.3333, 0.3595], ["Ga", 0.9988, 0.4921, 0.9994], ["Ga", 0.1634, 0.8281, 0.0017], ["Ga", 0.9969, 0.9957, 0.0017], ["Ga", 0.1654, 0.3304, 0.9979], ["Ga", 0.3321, 0.665, 0.9987], ["Ga", 0.3296, 0.1669, 0.0007], ["Ga", 0.502, 0.4993, 0.9992], ["Ga", 0.6658, 0.8295, 0.0001], ["Ga", 0.4978, 0.997, 0.9986], ["Ga", 0.6627, 0.329, 0.9976], ["Ga", 0.8314, 0.6629, 0.9991], ["Ga", 0.8304, 0.1609, 0.0008], ["N", 0.163, 0.6597, 0.0143], ["N", 0.3321, 0.9985, 0.0137], ["N", 0.1637, 0.1656, 0.0145], ["N", 0.3326, 0.4979, 0.0129], ["N", 0.4989, 0.8322, 0.0136], ["N", 0.5006, 0.3322, 0.0141], ["N", 0.6673, 0.6646, 0.0144], ["N", 0.8299, 0.9954, 0.0151], ["N", 0.6637, 0.1645, 0.0134], ["N", 0.8312, 0.4945, 0.0127], ["N", 0.9961, 0.8269, 0.0152], ["N", 0.9991, 0.3279, 0.0142], ["Ga", 0.1662, 0.6652, 0.0581], ["Ga", 0.3338, 0.0001, 0.058], ["Ga", 0.1665, 0.1672, 0.0582], ["Ga", 0.3332, 0.4996, 0.0573], ["Ga", 0.4999, 0.8334, 0.0577], ["Ga", 0.5009, 0.3337, 0.0579], ["Ga", 0.667, 0.6664, 0.0581], ["Ga", 0.8327, 0.9993, 0.0586], ["Ga", 0.6661, 0.1668, 0.0577], ["Ga", 0.833, 0.4991, 0.0574], ["Ga", 0.9991, 0.832, 0.0586], ["Ga", 0.0005, 0.3328, 0.058], ["N", 0.0, 0.5, 0.0727], ["N", 0.1667, 0.8333, 0.0727], ["N", 0.0, 0.0, 0.0727], ["N", 0.1667, 0.3333, 0.0727], ["N", 0.3333, 0.6667, 0.0727], ["N", 0.3333, 0.1667, 0.0727], ["N", 0.5, 0.5, 0.0727], ["N", 0.6667, 0.8333, 0.0727], ["N", 0.5, 0.0, 0.0727], ["N", 0.6667, 0.3333, 0.0727], ["N", 0.8333, 0.6667, 0.0727], ["N", 0.8333, 0.1667, 0.0727], ["Ga", 0.0, 0.5, 0.1166], ["Ga", 0.1667, 0.8333, 0.1166], ["Ga", 0.0, 0.0, 0.1166], ["Ga", 0.1667, 0.3333, 0.1166], ["Ga", 0.3333, 0.6667, 0.1166], ["Ga", 0.3333, 0.1667, 0.1166], ["Ga", 0.5, 0.5, 0.1166], ["Ga", 0.6667, 0.8333, 0.1166], ["Ga", 0.5, 0.0, 0.1166], ["Ga", 0.6667, 0.3333, 0.1166], ["Ga", 0.8333, 0.6667, 0.1166], ["Ga", 0.8333, 0.1667, 0.1166], ["N", 0.1667, 0.6667, 0.131], ["N", 0.3333, 1.0, 0.131], ["N", 0.1667, 0.1667, 0.131], ["N", 0.3333, 0.5, 0.131], ["N", 0.5, 0.8333, 0.131], ["N", 0.5, 0.3333, 0.131], ["N", 0.6667, 0.6667, 0.131], ["N", 0.8333, 1.0, 0.131], ["N", 0.6667, 0.1667, 0.131], ["N", 0.8333, 0.5, 0.131], ["N", 0.0, 0.8333, 0.131], ["N", 1.0, 0.3333, 0.131], ["Ga", 0.1667, 0.6667, 0.175], ["Ga", 0.3333, 1.0, 0.175], ["Ga", 0.1667, 0.1667, 0.175], ["Ga", 0.3333, 0.5, 0.175], ["Ga", 0.5, 0.8333, 0.175], ["Ga", 0.5, 0.3333, 0.175], ["Ga", 0.6667, 0.6667, 0.175], ["Ga", 0.8333, 1.0, 0.175], ["Ga", 0.6667, 0.1667, 0.175], ["Ga", 0.8333, 0.5, 0.175], ["Ga", 0.0, 0.8333, 0.175], ["Ga", 1.0, 0.3333, 0.175], ["N", 0.0, 0.5, 0.1893], ["N", 0.1667, 0.8333, 0.1893], ["N", 0.0, 0.0, 0.1893], ["N", 0.1667, 0.3333, 0.1893], ["N", 0.3333, 0.6667, 0.1893], ["N", 0.3333, 0.1667, 0.1893], ["N", 0.5, 0.5, 0.1893], ["N", 0.6667, 0.8333, 0.1893], ["N", 0.5, 0.0, 0.1893], ["N", 0.6667, 0.3333, 0.1893], ["N", 0.8333, 0.6667, 0.1893], ["N", 0.8333, 0.1667, 0.1893], ["Ga", 0.0, 0.5, 0.2333], ["Ga", 0.1667, 0.8333, 0.2333], ["Ga", 0.0, 0.0, 0.2333], ["Ga", 0.1667, 0.3333, 0.2333], ["Ga", 0.3333, 0.6667, 0.2333], ["Ga", 0.3333, 0.1667, 0.2333], ["Ga", 0.5, 0.5, 0.2333], ["Ga", 0.6667, 0.8333, 0.2333], ["Ga", 0.5, 0.0, 0.2333], ["Ga", 0.6667, 0.3333, 0.2333], ["Ga", 0.8333, 0.6667, 0.2333], ["Ga", 0.8333, 0.1667, 0.2333], ["N", 0.1667, 0.6667, 0.2477], ["N", 0.3333, 1.0, 0.2477], ["N", 0.1667, 0.1667, 0.2477], ["N", 0.3333, 0.5, 0.2477], ["N", 0.5, 0.8333, 0.2477], ["N", 0.5, 0.3333, 0.2477], ["N", 0.6667, 0.6667, 0.2477], ["N", 0.8333, 1.0, 0.2477], ["N", 0.6667, 0.1667, 0.2477], ["N", 0.8333, 0.5, 0.2477], ["N", 0.0, 0.8333, 0.2477], ["N", 1.0, 0.3333, 0.2477], ["H", 0.3333, 1.0, 0.2706], ["H", 0.1667, 0.1667, 0.2706], ["H", 0.3333, 0.5, 0.2706], ["H", 0.5, 0.8333, 0.2706], ["H", 0.6667, 0.6667, 0.2706], ["H", 0.6667, 0.1667, 0.2706], ["H", 0.8333, 0.5, 0.2706], ["H", 0.0, 0.8333, 0.2706], ["H", 1.0, 0.3333, 0.2706], ["O", 0.8702, 0.1824, 0.6712], ["O", 0.6411, 0.3255, 0.6705], ["O", 0.6047, 0.3081, 0.7263], ["Zr", 0.3534, 0.9726, 0.8697], ["O", 0.8236, 0.5877, 0.8275], ["O", 0.8183, 0.6429, 0.9566], ["O", 0.6076, 0.8704, 0.7779], ["O", 0.0594, 0.0378, 0.9022], ["Zr", 0.0473, 0.886, 0.932], ["O", 0.3179, 0.3399, 0.7251], ["Zr", 0.6512, 0.6732, 0.9303], ["O", 0.5056, 0.0129, 0.9557], ["Zr", 0.1944, 0.1774, 0.8734], ["O", 0.6552, 0.3226, 0.9536], ["Zr", 0.0343, 0.6839, 0.6979], ["O", 0.9777, 0.4548, 0.9572], ["Zr", 0.7266, 0.1743, 0.8691], ["O", 0.8604, 0.7914, 0.9079], ["O", 0.5509, 0.1563, 0.8936], ["Zr", 0.9665, 0.9024, 0.7668], ["O", 0.8618, 0.5966, 0.7238], ["O", 0.4169, 0.9633, 0.7195], ["O", 0.2978, 0.54, 0.8477], ["O", 0.3268, 0.1604, 0.6726], ["O", 0.154, 0.8325, 0.6703], ["O", 0.3237, 0.6868, 0.9582], ["Zr", 0.5067, 0.8676, 0.6973], ["O", 0.158, 0.2866, 0.8347], ["O", 0.6782, 0.3129, 0.8452], ["O", 0.1031, 0.9538, 0.7309], ["O", 0.031, 0.5559, 0.7902], ["O", 0.3734, 0.683, 0.6716], ["Zr", 0.3462, 0.4276, 0.8146], ["Zr", 0.8512, 0.9491, 0.8816], ["Zr", 0.3716, 0.5177, 0.7004], ["O", 0.9845, 0.0706, 0.7829], ["O", 0.2699, 0.9671, 0.9125], ["O", 0.3371, 0.1305, 0.8495], ["Zr", 0.1337, 0.7379, 0.8199], ["O", 0.5168, 0.5101, 0.6715], ["Zr", 0.1785, 0.1381, 0.7067], ["O", 0.8276, 0.2234, 0.7909], ["O", 0.5092, 0.0173, 0.6674], ["O", 0.0184, 0.567, 0.8493], ["Zr", 0.6962, 0.5051, 0.6979], ["Zr", 0.6276, 0.7267, 0.7556], ["O", 0.4155, 0.8518, 0.898], ["Zr", 0.1088, 0.4483, 0.8672], ["O", 0.3492, 0.1401, 0.7336], ["Zr", 0.6725, 0.6483, 0.8235], ["O", 0.8902, 0.3662, 0.9021], ["O", 0.0174, 0.1712, 0.7189], ["Zr", 0.0058, 0.3435, 0.7002], ["Mg", 0.4978, 0.1969, 0.8151], ["O", 0.1095, 0.2987, 0.8942], ["O", 0.5441, 0.7481, 0.8351], ["Zr", 0.8402, 0.4131, 0.8156], ["Zr", 0.8357, 0.4864, 0.9323], ["Zr", 0.9768, 0.2811, 0.9325], ["Zr", 0.8393, 0.006, 0.6995], ["O", 0.1532, 0.8191, 0.9604], ["Zr", 0.1864, 0.59, 0.7617], ["O", 0.5183, 0.4677, 0.842], ["Zr", 0.7056, 0.2027, 0.7572], ["Zr", 0.911, 0.6757, 0.8718], ["O", 0.8106, 0.8573, 0.7317], ["O", 0.6726, 0.3415, 0.7836], ["O", 0.5737, 0.5417, 0.7275], ["O", 0.4664, 0.5626, 0.9052], ["O", 0.6613, 0.8213, 0.9582], ["O", 0.2647, 0.4887, 0.7824], ["O", 0.3795, 0.2747, 0.7931], ["O", 0.1196, 0.8709, 0.7876], ["O", 0.1716, 0.7411, 0.7335], ["Mg", 0.5539, 0.3586, 0.8752], ["O", 0.6825, 0.0266, 0.7205], ["O", 0.0036, 0.0414, 0.8485], ["O", 0.3389, 0.1928, 0.9594], ["O", 0.4632, 0.7037, 0.7266], ["O", 0.3189, 0.8059, 0.841], ["O", 0.9186, 0.3044, 0.8436], ["O", 0.4786, 0.0546, 0.7802], ["O", 0.374, 0.2723, 0.9009], ["O", 0.0107, 0.0174, 0.6735], ["O", 0.5149, 0.5113, 0.9581], ["O", 0.1597, 0.332, 0.9556], ["Zr", 0.4972, 0.8841, 0.8113], ["O", 0.9939, 0.9745, 0.9614], ["Zr", 0.4747, 0.3522, 0.7543], ["Zr", 0.2867, 0.9401, 0.7549], ["O", 0.0085, 0.5091, 0.6735], ["O", 0.6744, 0.8718, 0.6715], ["O", 0.3054, 0.7784, 0.7846], ["O", 0.22, 0.595, 0.8981], ["O", 0.7324, 0.5126, 0.8959], ["Zr", 0.4806, 0.1503, 0.6957], ["Mg", 0.3452, 0.3825, 0.9342], ["Mg", 0.6621, 0.9792, 0.9363], ["O", 0.7878, 0.7536, 0.7857], ["O", 0.5373, 0.0442, 0.8411], ["O", 0.6433, 0.8218, 0.8987], ["O", 0.8094, 0.0987, 0.903], ["O", 0.1933, 0.3596, 0.6733], ["O", 0.8663, 0.3221, 0.7304], ["Zr", 0.2446, 0.7492, 0.9279], ["O", 0.8442, 0.6505, 0.6697], ["O", 0.7685, 0.0334, 0.8454], ["O", 0.805, 0.7756, 0.8545], ["O", 0.1794, 0.4973, 0.7214], ["Zr", 0.4582, 0.1479, 0.9346], ["Zr", 0.4393, 0.6927, 0.879], ["Zr", 0.9482, 0.1483, 0.8203], ["O", 0.5312, 0.5506, 0.7844], ["O", 0.0193, 0.6772, 0.9118], ["O", 0.1087, 0.8369, 0.8563], ["O", 0.8256, 0.1441, 0.9594]]}, "structure_after_r2scan": {"lattice_angstrom": [[9.567, 5.524, 0.0], [-9.567, 5.524, 0.0], [0.0, 0.0, 44.533]], "sites_fractional": [["Ga", 0.0033, 0.5044, 0.6302], ["Ga", 0.1694, 0.8382, 0.6302], ["Ga", 0.0035, 0.0032, 0.6327], ["Ga", 0.1746, 0.3383, 0.6307], ["Ga", 0.3363, 0.6688, 0.6289], ["Ga", 0.3356, 0.1686, 0.6309], ["Ga", 0.5054, 0.5042, 0.6296], ["Ga", 0.6705, 0.8412, 0.6307], ["Ga", 0.5046, 0.0057, 0.6263], ["Ga", 0.6674, 0.334, 0.6295], ["Ga", 0.8376, 0.6702, 0.6287], ["Ga", 0.8408, 0.1729, 0.6303], ["N", 0.1697, 0.6702, 0.6158], ["N", 0.3353, 0.0041, 0.6151], ["N", 0.1695, 0.1691, 0.6169], ["N", 0.3386, 0.5034, 0.6154], ["N", 0.5034, 0.8365, 0.615], ["N", 0.5004, 0.3347, 0.6155], ["N", 0.6707, 0.6739, 0.6162], ["N", 0.8385, 0.0045, 0.6164], ["N", 0.6747, 0.1721, 0.6151], ["N", 0.8354, 0.5003, 0.6154], ["N", 0.0028, 0.839, 0.6157], ["N", 0.008, 0.3399, 0.6161], ["Ga", 0.1668, 0.6671, 0.5719], ["Ga", 0.3327, 0.0006, 0.5715], ["Ga", 0.1667, 0.1666, 0.5725], ["Ga", 0.3338, 0.5, 0.5717], ["Ga", 0.5007, 0.8333, 0.5713], ["Ga", 0.4995, 0.3331, 0.5718], ["Ga", 0.6672, 0.668, 0.572], ["Ga", 0.8345, 0.0005, 0.5724], ["Ga", 0.6687, 0.1682, 0.5714], ["Ga", 0.8337, 0.4997, 0.5717], ["Ga", 0.0005, 0.8348, 0.572], ["Ga", 0.0014, 0.3345, 0.5721], ["N", 0.0, 0.5, 0.5573], ["N", 0.1667, 0.8333, 0.5573], ["N", 0.0, 0.0, 0.5573], ["N", 0.1667, 0.3333, 0.5573], ["N", 0.3333, 0.6667, 0.5573], ["N", 0.3333, 0.1667, 0.5573], ["N", 0.5, 0.5, 0.5573], ["N", 0.6667, 0.8333, 0.5573], ["N", 0.5, 0.0, 0.5573], ["N", 0.6667, 0.3333, 0.5573], ["N", 0.8333, 0.6667, 0.5573], ["N", 0.8333, 0.1667, 0.5573], ["Ga", 0.0, 0.5, 0.5134], ["Ga", 0.1667, 0.8333, 0.5134], ["Ga", 0.0, 0.0, 0.5134], ["Ga", 0.1667, 0.3333, 0.5134], ["Ga", 0.3333, 0.6667, 0.5134], ["Ga", 0.3333, 0.1667, 0.5134], ["Ga", 0.5, 0.5, 0.5134], ["Ga", 0.6667, 0.8333, 0.5134], ["Ga", 0.5, 0.0, 0.5134], ["Ga", 0.6667, 0.3333, 0.5134], ["Ga", 0.8333, 0.6667, 0.5134], ["Ga", 0.8333, 0.1667, 0.5134], ["N", 0.1667, 0.6667, 0.499], ["N", 0.3333, 1.0, 0.499], ["N", 0.1667, 0.1667, 0.499], ["N", 0.3333, 0.5, 0.499], ["N", 0.5, 0.8333, 0.499], ["N", 0.5, 0.3333, 0.499], ["N", 0.6667, 0.6667, 0.499], ["N", 0.8333, 1.0, 0.499], ["N", 0.6667, 0.1667, 0.499], ["N", 0.8333, 0.5, 0.499], ["N", 0.0, 0.8333, 0.499], ["N", 1.0, 0.3333, 0.499], ["Ga", 0.1667, 0.6667, 0.4551], ["Ga", 0.3333, 1.0, 0.4551], ["Ga", 0.1667, 0.1667, 0.4551], ["Ga", 0.3333, 0.5, 0.4551], ["Ga", 0.5, 0.8333, 0.4551], ["Ga", 0.5, 0.3333, 0.4551], ["Ga", 0.6667, 0.6667, 0.4551], ["Ga", 0.8333, 1.0, 0.4551], ["Ga", 0.6667, 0.1667, 0.4551], ["Ga", 0.8333, 0.5, 0.4551], ["Ga", 0.0, 0.8333, 0.4551], ["Ga", 1.0, 0.3333, 0.4551], ["N", 0.0, 0.5, 0.4407], ["N", 0.1667, 0.8333, 0.4407], ["N", 0.0, 0.0, 0.4407], ["N", 0.1667, 0.3333, 0.4407], ["N", 0.3333, 0.6667, 0.4407], ["N", 0.3333, 0.1667, 0.4407], ["N", 0.5, 0.5, 0.4407], ["N", 0.6667, 0.8333, 0.4407], ["N", 0.5, 0.0, 0.4407], ["N", 0.6667, 0.3333, 0.4407], ["N", 0.8333, 0.6667, 0.4407], ["N", 0.8333, 0.1667, 0.4407], ["Ga", 0.0, 0.5, 0.3968], ["Ga", 0.1667, 0.8333, 0.3968], ["Ga", 0.0, 0.0, 0.3968], ["Ga", 0.1667, 0.3333, 0.3968], ["Ga", 0.3333, 0.6667, 0.3968], ["Ga", 0.3333, 0.1667, 0.3968], ["Ga", 0.5, 0.5, 0.3968], ["Ga", 0.6667, 0.8333, 0.3968], ["Ga", 0.5, 0.0, 0.3968], ["Ga", 0.6667, 0.3333, 0.3968], ["Ga", 0.8333, 0.6667, 0.3968], ["Ga", 0.8333, 0.1667, 0.3968], ["N", 0.1667, 0.6667, 0.3824], ["N", 0.3333, 1.0, 0.3824], ["N", 0.1667, 0.1667, 0.3824], ["N", 0.3333, 0.5, 0.3824], ["N", 0.5, 0.8333, 0.3824], ["N", 0.5, 0.3333, 0.3824], ["N", 0.6667, 0.6667, 0.3824], ["N", 0.8333, 1.0, 0.3824], ["N", 0.6667, 0.1667, 0.3824], ["N", 0.8333, 0.5, 0.3824], ["N", 0.0, 0.8333, 0.3824], ["N", 1.0, 0.3333, 0.3824], ["H", 0.3333, 1.0, 0.3595], ["H", 0.1667, 0.1667, 0.3595], ["H", 0.3333, 0.5, 0.3595], ["H", 0.5, 0.8333, 0.3595], ["H", 0.6667, 0.6667, 0.3595], ["H", 0.6667, 0.1667, 0.3595], ["H", 0.8333, 0.5, 0.3595], ["H", 0.0, 0.8333, 0.3595], ["H", 1.0, 0.3333, 0.3595], ["Ga", 0.9963, 0.4922, 0.9999], ["Ga", 0.1603, 0.827, 0.0019], ["Ga", 0.9953, 0.9949, 0.0021], ["Ga", 0.163, 0.3302, 0.9985], ["Ga", 0.3298, 0.6648, 0.9992], ["Ga", 0.3281, 0.1669, 0.0011], ["Ga", 0.4997, 0.4986, 0.9996], ["Ga", 0.6639, 0.8288, 0.0003], ["Ga", 0.4956, 0.9968, 0.9991], ["Ga", 0.6604, 0.3282, 0.9978], ["Ga", 0.8291, 0.6624, 0.9992], ["Ga", 0.8286, 0.1604, 0.0011], ["N", 0.1612, 0.6596, 0.0147], ["N", 0.3297, 0.9977, 0.0139], ["N", 0.162, 0.1652, 0.0148], ["N", 0.3306, 0.4976, 0.0133], ["N", 0.4973, 0.832, 0.0138], ["N", 0.499, 0.332, 0.0144], ["N", 0.6652, 0.6641, 0.0146], ["N", 0.8282, 0.9949, 0.0153], ["N", 0.6621, 0.1641, 0.0137], ["N", 0.8287, 0.4941, 0.0131], ["N", 0.994, 0.8262, 0.0155], ["N", 0.9969, 0.3276, 0.0145], ["Ga", 0.166, 0.6652, 0.0582], ["Ga", 0.3334, 0.0, 0.058], ["Ga", 0.1662, 0.1672, 0.0583], ["Ga", 0.3329, 0.4996, 0.0575], ["Ga", 0.4997, 0.8334, 0.0578], ["Ga", 0.5008, 0.3338, 0.058], ["Ga", 0.6668, 0.6665, 0.0581], ["Ga", 0.8324, 0.9992, 0.0586], ["Ga", 0.6659, 0.1668, 0.0578], ["Ga", 0.8325, 0.4991, 0.0575], ["Ga", 0.9987, 0.8318, 0.0587], ["Ga", 0.0002, 0.3328, 0.0581], ["N", 0.0, 0.5, 0.0727], ["N", 0.1667, 0.8333, 0.0727], ["N", 0.0, 0.0, 0.0727], ["N", 0.1667, 0.3333, 0.0727], ["N", 0.3333, 0.6667, 0.0727], ["N", 0.3333, 0.1667, 0.0727], ["N", 0.5, 0.5, 0.0727], ["N", 0.6667, 0.8333, 0.0727], ["N", 0.5, 0.0, 0.0727], ["N", 0.6667, 0.3333, 0.0727], ["N", 0.8333, 0.6667, 0.0727], ["N", 0.8333, 0.1667, 0.0727], ["Ga", 0.0, 0.5, 0.1166], ["Ga", 0.1667, 0.8333, 0.1166], ["Ga", 0.0, 0.0, 0.1166], ["Ga", 0.1667, 0.3333, 0.1166], ["Ga", 0.3333, 0.6667, 0.1166], ["Ga", 0.3333, 0.1667, 0.1166], ["Ga", 0.5, 0.5, 0.1166], ["Ga", 0.6667, 0.8333, 0.1166], ["Ga", 0.5, 0.0, 0.1166], ["Ga", 0.6667, 0.3333, 0.1166], ["Ga", 0.8333, 0.6667, 0.1166], ["Ga", 0.8333, 0.1667, 0.1166], ["N", 0.1667, 0.6667, 0.131], ["N", 0.3333, 1.0, 0.131], ["N", 0.1667, 0.1667, 0.131], ["N", 0.3333, 0.5, 0.131], ["N", 0.5, 0.8333, 0.131], ["N", 0.5, 0.3333, 0.131], ["N", 0.6667, 0.6667, 0.131], ["N", 0.8333, 1.0, 0.131], ["N", 0.6667, 0.1667, 0.131], ["N", 0.8333, 0.5, 0.131], ["N", 0.0, 0.8333, 0.131], ["N", 1.0, 0.3333, 0.131], ["Ga", 0.1667, 0.6667, 0.175], ["Ga", 0.3333, 1.0, 0.175], ["Ga", 0.1667, 0.1667, 0.175], ["Ga", 0.3333, 0.5, 0.175], ["Ga", 0.5, 0.8333, 0.175], ["Ga", 0.5, 0.3333, 0.175], ["Ga", 0.6667, 0.6667, 0.175], ["Ga", 0.8333, 1.0, 0.175], ["Ga", 0.6667, 0.1667, 0.175], ["Ga", 0.8333, 0.5, 0.175], ["Ga", 0.0, 0.8333, 0.175], ["Ga", 1.0, 0.3333, 0.175], ["N", 0.0, 0.5, 0.1893], ["N", 0.1667, 0.8333, 0.1893], ["N", 0.0, 0.0, 0.1893], ["N", 0.1667, 0.3333, 0.1893], ["N", 0.3333, 0.6667, 0.1893], ["N", 0.3333, 0.1667, 0.1893], ["N", 0.5, 0.5, 0.1893], ["N", 0.6667, 0.8333, 0.1893], ["N", 0.5, 0.0, 0.1893], ["N", 0.6667, 0.3333, 0.1893], ["N", 0.8333, 0.6667, 0.1893], ["N", 0.8333, 0.1667, 0.1893], ["Ga", 0.0, 0.5, 0.2333], ["Ga", 0.1667, 0.8333, 0.2333], ["Ga", 0.0, 0.0, 0.2333], ["Ga", 0.1667, 0.3333, 0.2333], ["Ga", 0.3333, 0.6667, 0.2333], ["Ga", 0.3333, 0.1667, 0.2333], ["Ga", 0.5, 0.5, 0.2333], ["Ga", 0.6667, 0.8333, 0.2333], ["Ga", 0.5, 0.0, 0.2333], ["Ga", 0.6667, 0.3333, 0.2333], ["Ga", 0.8333, 0.6667, 0.2333], ["Ga", 0.8333, 0.1667, 0.2333], ["N", 0.1667, 0.6667, 0.2477], ["N", 0.3333, 1.0, 0.2477], ["N", 0.1667, 0.1667, 0.2477], ["N", 0.3333, 0.5, 0.2477], ["N", 0.5, 0.8333, 0.2477], ["N", 0.5, 0.3333, 0.2477], ["N", 0.6667, 0.6667, 0.2477], ["N", 0.8333, 1.0, 0.2477], ["N", 0.6667, 0.1667, 0.2477], ["N", 0.8333, 0.5, 0.2477], ["N", 0.0, 0.8333, 0.2477], ["N", 1.0, 0.3333, 0.2477], ["H", 0.3333, 1.0, 0.2706], ["H", 0.1667, 0.1667, 0.2706], ["H", 0.3333, 0.5, 0.2706], ["H", 0.5, 0.8333, 0.2706], ["H", 0.6667, 0.6667, 0.2706], ["H", 0.6667, 0.1667, 0.2706], ["H", 0.8333, 0.5, 0.2706], ["H", 0.0, 0.8333, 0.2706], ["H", 1.0, 0.3333, 0.2706], ["O", 0.8764, 0.1931, 0.6712], ["O", 0.6398, 0.321, 0.6706], ["O", 0.6179, 0.3079, 0.7258], ["Zr", 0.3285, 0.9534, 0.8697], ["O", 0.7948, 0.5728, 0.8297], ["O", 0.8127, 0.641, 0.9571], ["O", 0.5742, 0.8438, 0.7774], ["O", 0.0477, 0.031, 0.9025], ["Zr", 0.0349, 0.878, 0.9321], ["O", 0.3181, 0.3293, 0.7253], ["Zr", 0.6392, 0.6684, 0.9301], ["O", 0.4992, 0.0104, 0.9565], ["Zr", 0.1806, 0.1704, 0.8735], ["O", 0.6494, 0.3191, 0.9545], ["Zr", 0.0239, 0.6793, 0.6968], ["O", 0.9714, 0.4542, 0.9583], ["Zr", 0.7015, 0.1538, 0.8684], ["O", 0.8465, 0.7861, 0.9081], ["O", 0.5421, 0.1505, 0.8948], ["Zr", 0.9553, 0.8997, 0.7669], ["O", 0.8522, 0.5943, 0.7235], ["O", 0.4178, 0.9479, 0.721], ["O", 0.2768, 0.5279, 0.8487], ["O", 0.3309, 0.155, 0.6738], ["O", 0.1554, 0.8319, 0.6707], ["O", 0.3166, 0.6849, 0.9589], ["Zr", 0.4838, 0.8462, 0.6937], ["O", 0.1451, 0.2759, 0.8344], ["O", 0.6503, 0.2935, 0.8448], ["O", 0.1009, 0.9538, 0.7319], ["O", 0.9954, 0.5454, 0.7909], ["O", 0.361, 0.675, 0.6702], ["Zr", 0.327, 0.423, 0.8142], ["Zr", 0.8376, 0.9434, 0.8817], ["Zr", 0.378, 0.5075, 0.702], ["O", 0.9698, 0.0647, 0.7835], ["O", 0.2571, 0.9577, 0.9134], ["O", 0.3207, 0.1175, 0.8508], ["Zr", 0.111, 0.725, 0.8186], ["O", 0.5211, 0.5111, 0.671], ["Zr", 0.181, 0.1336, 0.7071], ["O", 0.8242, 0.2325, 0.7912], ["O", 0.5061, 0.0134, 0.6675], ["O", 0.9943, 0.556, 0.8496], ["Zr", 0.689, 0.5, 0.6969], ["Zr", 0.6201, 0.7193, 0.7556], ["O", 0.3966, 0.8403, 0.8979], ["Zr", 0.0883, 0.4411, 0.8689], ["O", 0.3569, 0.1326, 0.7345], ["Zr", 0.6525, 0.6437, 0.8242], ["O", 0.8928, 0.3715, 0.9036], ["O", 0.023, 0.1778, 0.7188], ["Zr", 0.031, 0.3535, 0.6978], ["Mg", 0.4698, 0.1772, 0.8165], ["O", 0.0962, 0.2915, 0.8946], ["O", 0.5232, 0.7358, 0.8355], ["Zr", 0.8212, 0.4045, 0.8182], ["Zr", 0.8274, 0.4825, 0.9326], ["Zr", 0.9719, 0.2805, 0.9332], ["Zr", 0.8378, 0.0196, 0.7009], ["O", 0.1405, 0.8109, 0.961], ["Zr", 0.1384, 0.5561, 0.76], ["O", 0.4983, 0.4639, 0.8428], ["Zr", 0.7525, 0.2504, 0.7521], ["Zr", 0.8931, 0.6688, 0.8719], ["O", 0.8017, 0.8676, 0.7324], ["O", 0.6513, 0.3328, 0.7823], ["O", 0.5685, 0.5295, 0.7286], ["O", 0.4533, 0.5556, 0.9058], ["O", 0.6558, 0.8184, 0.9586], ["O", 0.2277, 0.4718, 0.7833], ["O", 0.368, 0.2696, 0.7938], ["O", 0.101, 0.8606, 0.7873], ["O", 0.1532, 0.724, 0.7325], ["Mg", 0.5387, 0.3534, 0.8749], ["O", 0.7164, 0.0915, 0.7233], ["O", 0.9898, 0.0361, 0.8492], ["O", 0.3362, 0.1927, 0.9601], ["O", 0.4799, 0.7045, 0.7226], ["O", 0.2934, 0.7881, 0.8408], ["O", 0.8973, 0.2932, 0.8454], ["O", 0.4242, 0.0175, 0.7869], ["O", 0.361, 0.265, 0.9013], ["O", 0.0046, 0.0182, 0.6745], ["O", 0.5073, 0.5089, 0.9586], ["O", 0.1532, 0.3301, 0.9566], ["Zr", 0.4638, 0.8659, 0.8101], ["O", 0.9898, 0.9708, 0.962], ["Zr", 0.484, 0.3452, 0.7577], ["Zr", 0.2717, 0.9221, 0.7552], ["O", 0.0107, 0.5092, 0.673], ["O", 0.6717, 0.881, 0.6726], ["O", 0.2689, 0.7478, 0.784], ["O", 0.2037, 0.5839, 0.8996], ["O", 0.7175, 0.5058, 0.897], ["Zr", 0.4847, 0.1415, 0.698], ["Mg", 0.3374, 0.3764, 0.9346], ["Mg", 0.6551, 0.9761, 0.9367], ["O", 0.7774, 0.7491, 0.786], ["O", 0.5159, 0.0205, 0.8433], ["O", 0.6278, 0.8156, 0.8993], ["O", 0.7945, 0.0929, 0.9028], ["O", 0.1982, 0.3566, 0.6726], ["O", 0.9423, 0.3899, 0.7357], ["Zr", 0.231, 0.7403, 0.9287], ["O", 0.8407, 0.6484, 0.6693], ["O", 0.7547, 0.0228, 0.8448], ["O", 0.7875, 0.7689, 0.855], ["O", 0.202, 0.5025, 0.7199], ["Zr", 0.4488, 0.1414, 0.9346], ["Zr", 0.423, 0.6818, 0.8791], ["Zr", 0.9348, 0.1436, 0.8207], ["O", 0.5143, 0.5427, 0.7845], ["O", 0.0061, 0.6731, 0.9121], ["O", 0.0906, 0.8263, 0.8562], ["O", 0.8212, 0.1412, 0.9598]]}, "definitions": "The barrier for holes is the channel's valence edge less the insulator's, and that for electrons is the insulator's conduction edge less the channel's. By our own rule, the glass's valence edge passes over one filled level for every 20 anions, which in oxides usually puts it 0.2 to 0.7 eV under the highest, and with nitrogen can put it further. Its conduction edge passes over up to as many empty levels that are spread over fewer than ten atoms.", "run_times": ["r²SCAN and HSE06 on the channel's crystal (4 atoms): 11 s on 16 vCPUs (Intel Xeon).", "melt, quench and vibrations of the glass with PET-MAD, 6 runs (104 atoms): 2,527 to 2,628 s each on 4 vCPUs (AMD EPYC).", "r²SCAN relaxation of the glass in the DFT code, 6 runs (104 atoms): 164 to 568 s each on 16 vCPUs (AMD EPYC).", "levels of the glass in the DFT code, once with HSE06 and twice with dielectric-dependent PBE0, 6 runs (104 atoms): 197 to 679 s each on 16 vCPUs (AMD EPYC, Intel Xeon).", "melt and quench of the insulator on the channel with PET-MAD, 10 runs (284 atoms): 580 to 3,036 s each on 16 vCPUs (AMD EPYC, Intel Xeon).", "r²SCAN relaxation of the stack in the DFT code, 10 runs (374 atoms): 377 to 968 s each on 16 vCPUs (Intel Xeon)."]}